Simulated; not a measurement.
{"formula": "RaVSi2O7", "space_group": "I4/mmm", "property": "magnetic ground state among collinear orders", "method": {"name": "r²SCAN+U (U = 1 eV on V)", "program": "dft", "known_error": "On oxides and halides with a U in our tests, it told rightly whether a magnet has a net moment or is an antiferromagnet in 158 of 184, missed measured ordered moments by 0.3 μB on average, and gave an order to 10 of 11 that really have none."}, "notes": ["The moments are spins alone, and a site's is that within a sphere whose radius is about 0.4 of its atom's shortest bond.", "A label such as O1 counts that element's sites, in the structure's order.", "The values with spin–orbit coupling rest on a further run, with no atom moved and the spins started along c. All the others leave it out.", "Nearly all the compounds of Ra from which the hull is built are copies of like elements' compounds, so a missing competing phase is likelier than usual.", "A U can give moments to a compound with one d electron that really has none, as it does the metal SrVO₃, and VO₂, whose ions really pair."], "caution": "Some of these results are doubtful; see the notes after them.", "structure": {"cell": {"a": 7.107, "c": 11.582}, "sites": [["Ra", "4d", 0, 0.5, 0.25], ["V", "4e", 0, 0, 0.3421], ["Si", "8h", 0.2245, 0.2245, 0], ["O", "4e", 0, 0, 0.2034], ["O", "8i", 0.2694, 0, 0], ["O", "16m", 0.1889, 0.1889, 0.3829]], "relaxed_in": "r²SCAN+U (U = 1 eV on V)", "starting_structure": "a guess, made by putting other elements into another crystal's structure, with its cell estimated from like compounds, by learned potentials and a fit to DFT's volumes"}, "values": {"magnetic_order": "antiferromagnetic", "kind_of_order_is_decided_in_this_method": true, "net_moment_μB_per_formula_unit": 0.0, "site_moments_μB": {"V": [0.7, -0.7], "O1": [0.1, -0.1]}, "with_spin_orbit": {"sizes_of_spin_moments_μB": {"V": 0.7}}, "without_it_on_the_same_k_points": {"sizes_of_spin_moments_μB": {"V": 0.7}}, "list_of_orders": [{"order": "spins opposed in all of the V–V pairs at 3.66 Å, none at 5.46 Å and none at 7.11 Å", "energy_meV_per_magnetic_atom": -1.9}, {"order": "the ground state's order (spins opposed in all of the V–V pairs at 3.66 Å, all at 5.46 Å and none at 7.11 Å)", "energy_meV_per_magnetic_atom": -1.8}, {"order": "spins opposed in all of the V–V pairs at 3.66 Å, half at 5.46 Å and half at 7.11 Å", "energy_meV_per_magnetic_atom": -1.8}, {"order": "spins opposed in all of the V–V pairs at 3.66 Å, half at 5.46 Å and all at 7.11 Å", "energy_meV_per_magnetic_atom": -1.8}, {"order": "parallel spins", "energy_meV_per_magnetic_atom": 0}]}, "ground_state": {"method": "r²SCAN+U", "program": "dft", "energy_above_hull_meV_per_atom": 0}, "notes_on_the_results": {"notes": ["By their coarse meshes of k-points, the list's energies can be several meV off.", "The crystal's relaxation began in space group I4/m with 22 atoms in the primitive cell, and ended within 0.03 Å of the higher symmetry of space group I4/mmm.", "Spins are opposed in all of the V–V pairs at 3.66 Å. The spins form alternating (001) layers, 2.1 to 3.7 Å apart.", "This is the lowest state found from nine collinear starts. The list's distances and energies, per V, are from rougher runs with fewer k-points, on the structure relaxed from parallel spins. With the two compared states relaxed and with the full k-points, this state lies 1.8 meV per V below parallel spins. The order that is lowest in the list ends 0.1 meV per V above this one. The list leaves out further states, from −0.1 up.", "The electrons with a U may settle in several states, and this is the lowest that a search found in this cell."]}}